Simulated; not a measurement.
{"material": "amorphous SiO₂/largely crystalline HfO₂ with an oxide layer of Ag", "family": "dipole layers between amorphous silica and largely crystalline hafnia", "design": {"dopant": "Ag", "codopant": null, "share": 50}, "added_cations_1e14_per_cm2": {"Ag": 7.26}, "method": "Learned potentials made this structure. NEP89 quenched the two films, and PET-MAD relaxed them, and then, with every mass set to 25 u, melted the middle of the stack at 5000 K, held it at 3200 K for 4.5 ps, cooled it to 1400 K in 9 ps and then to 100 K, and relaxed it. r²SCAN at 500 eV (PAW, Γ point, dipole correction) then relaxed it for up to 12 steps, towards 0.12 eV/Å. Atoms tagged 0 stayed where the potentials put them, and those tagged 2 moved as one body. The undoped stacks' and crystalline oxides' values were calculated beforehand in the DFT code, with the same PAW files. A threshold shift is the vacuum step of a blank, which is the same stack with a layer of HfO₂, less this stack's.", "check_against_measurements": "This method missed its check: for six elements, differences between mean shifts were 0.32 V off, where 0.25 was allowed and predicting no change gives 0.44. That supports a large change's direction, and not its size. The other quantities are unchecked. No measured shift was compared for Ag.", "limits": "There is no silicon channel, gate metal or fixed charge, and the layer was put at the interface by hand. The potentials have no explicit long-range electrostatics. PET-MAD's energies favour large dipoles more than r²SCAN's do, so it probably exaggerates differences between layers. The slab's free faces can set its gap. The melt's height is fixed by an assumed volume for each oxide, which the added thickness mostly repeats.", "note": "This is one small glass. Its step scatters from glass to glass by 0.6 to 1.2 V, depending on the layer, so only the mean of many is a prediction. A state's shares are as the DFT code divides it among the atoms, and another division would give other shares.", "zero_of_the_shifts": "The blank only adds HfO₂ to HfO₂, which should shift nothing, yet its vacuum step lies 0.26 ± 0.05 V from that of the stack with no layer, for an unknown cause. So the zero of these shifts is unsure by about that much, and those from the blank were mostly more negative than the measured ones.", "threshold_shift_of_all_cells_V": {"mean": -0.943, "standard_error": 0.082, "cells": 121, "mean_from_the_stack_with_no_layer": -0.669}, "r2SCAN": {"vacuum_step_hafnia_less_silica_eV": -1.378, "slab_gap_eV": 2.217, "highest_filled_state_shares": {"Si": 0.03, "O": 0.39, "Hf": 0.0, "Ag": 0.58}, "lowest_empty_state_shares": {"Si": 0.03, "O": 0.41, "Hf": 0.04, "Ag": 0.52}, "threshold_shift_V": -0.149, "largest_force_left_eV_per_angstrom": 0.11, "dopants": {"Ag": {"effective_coordination_number": 2.97, "oxygen_bond_angstrom": 2.296, "share_of_its_oxygens_on_Si": 0.72, "share_of_its_oxygens_on_Hf": 0.56}}, "Si_O_Si_bridges": 39, "oxygens_on_one_Si": 18, "O_O_bonds": 0}, "structure_from_the_learned_potentials": {"cell_angstrom": [10.5, 10.5, 29.0], "elements": "Si Si O O Si O Si O Si Si O O O O O O Si O O Si O O Si O O O O O Si O O O O Si O O Si Si O O Si O Si Si O O Si Si O O O O O O Si O O O O O O O Si O O Si O Si Si O O Si O O O Hf Hf O Hf Hf O Hf Hf O O O O O O Hf O O O O O O O O O Hf Hf O O O Hf Hf O O O Hf O O O O Hf O Hf O O Hf Hf O Hf Hf Hf Hf O O O O O Hf O Hf O O O O O Hf O O O Hf O Ag O O O Ag Ag Ag Ag Ag Ag Ag", "tags": "101011110001111000100001101100000001100111100011101010011100011000010001112212221112122122111221222121121112122221211122121121211122221121211122111111111111", "positions_angstrom": [[1.456, 7.146, 16.653], [3.743, 7.962, 6.326], [7.317, 8.594, 12.296], [6.683, 7.696, 8.221], [10.116, 8.657, 14.826], [1.234, 7.764, 9.687], [5.974, 8.316, 11.459], [2.71, 5.609, 9.428], [7.82, 4.75, 7.379], [2.595, 2.684, 7.656], [5.491, 1.182, 6.492], [2.38, 10.348, 16.594], [4.167, 4.87, 15.052], [4.717, 7.978, 12.392], [5.818, 9.62, 10.466], [7.615, 5.301, 8.898], [2.109, 6.927, 8.636], [10.08, 1.79, 8.492], [6.2, 6.907, 10.605], [6.416, 6.373, 9.106], [4.412, 10.348, 8.454], [3.906, 3.559, 7.975], [4.159, 0.345, 6.918], [9.017, 0.175, 12.586], [6.683, 2.897, 11.759], [9.396, 4.462, 7.216], [4.272, 3.248, 12.688], [4.575, 1.406, 10.802], [6.806, 7.455, 6.609], [1.114, 6.364, 7.504], [6.284, 1.548, 8.989], [2.072, 2.208, 9.092], [2.573, 7.153, 5.474], [4.028, 4.717, 9.096], [5.128, 5.672, 8.443], [2.984, 7.165, 16.125], [10.46, 8.777, 9.538], [6.64, 1.864, 7.424], [7.368, 5.939, 6.354], [2.382, 3.356, 16.145], [1.728, 0.441, 15.275], [1.12, 8.102, 17.949], [8.844, 9.139, 12.25], [9.496, 8.738, 6.681], [3.752, 9.564, 6.026], [1.523, 3.654, 6.982], [5.141, 2.829, 11.394], [0.714, 1.381, 9.556], [4.624, 4.073, 10.431], [0.493, 5.216, 5.286], [1.773, 3.465, 13.743], [6.892, 3.44, 7.146], [10.314, 4.227, 15.398], [9.544, 8.254, 8.242], [1.056, 6.641, 5.912], [9.488, 8.706, 10.801], [0.713, 10.244, 9.474], [0.328, 2.042, 10.951], [3.296, 7.754, 7.89], [2.926, 1.389, 6.765], [8.011, 1.134, 7.026], [10.246, 3.924, 18.279], [1.077, 4.063, 19.275], [10.473, 7.84, 5.729], [5.292, 7.533, 5.994], [9.605, 1.288, 6.998], [10.063, 10.273, 6.616], [5.284, 0.434, 9.702], [0.107, 3.94, 6.278], [7.954, 8.522, 6.139], [10.096, 2.412, 5.89], [1.044, 3.264, 15.157], [2.876, 0.984, 14.295], [8.83, 8.79, 18.959], [1.939, 4.038, 21.897], [8.658, 0.537, 23.279], [6.352, 2.547, 17.157], [4.657, 7.543, 21.703], [3.412, 0.539, 23.288], [6.073, 2.289, 22.178], [8.34, 1.697, 19.649], [3.766, 2.84, 14.55], [8.044, 7.817, 17.196], [9.909, 4.041, 21.692], [5.591, 2.45, 20.01], [9.908, 0.54, 21.696], [4.708, 2.293, 23.655], [0.667, 9.32, 20.099], [4.658, 0.543, 21.701], [0.825, 5.789, 22.178], [0.713, 5.578, 20.009], [0.326, 7.381, 15.527], [0.122, 0.513, 18.165], [9.907, 7.54, 21.693], [1.938, 7.541, 21.898], [4.925, 3.884, 17.625], [9.956, 2.292, 23.653], [7.516, 9.29, 23.702], [7.515, 5.785, 23.708], [9.48, 0.078, 19.605], [6.073, 9.289, 22.18], [1.361, 5.636, 17.2], [6.03, 9.328, 20.129], [2.265, 2.29, 23.714], [8.883, 3.483, 19.792], [2.013, 10.15, 18.5], [5.424, 2.251, 15.428], [2.266, 9.29, 23.713], [5.894, 5.758, 20.117], [3.41, 7.54, 23.29], [7.187, 0.539, 21.887], [4.658, 4.047, 21.703], [1.938, 0.54, 21.9], [2.63, 3.975, 18.945], [0.825, 2.289, 22.182], [7.659, 3.995, 18.316], [10.381, 7.444, 19.435], [7.953, 6.216, 15.945], [9.957, 9.286, 23.653], [8.662, 7.536, 23.279], [4.61, 4.27, 19.584], [7.514, 2.287, 23.702], [4.929, 0.477, 19.495], [5.056, 7.628, 19.356], [0.824, 9.289, 22.181], [8.965, 4.663, 16.759], [7.188, 4.039, 21.888], [9.212, 6.429, 18.155], [8.009, 2.969, 16.006], [8.919, 9.127, 15.853], [7.184, 7.537, 21.895], [3.41, 4.039, 23.289], [9.956, 5.787, 23.65], [8.661, 4.037, 23.278], [0.611, 1.676, 15.409], [3.707, 9.106, 19.041], [4.707, 5.79, 23.664], [9.604, 8.218, 13.379], [2.264, 5.79, 23.709], [3.311, 5.118, 16.898], [3.099, 1.12, 19.143], [6.217, 7.796, 17.764], [4.709, 9.292, 23.659], [6.07, 5.787, 22.186], [0.796, 9.765, 14.608], [8.609, 2.068, 11.312], [0.554, 2.722, 20.108], [3.919, 6.112, 18.601], [6.038, 0.774, 17.876], [8.999, 0.925, 16.211], [6.071, 5.691, 15.18], [7.341, 2.796, 13.863], [3.921, 7.878, 14.347], [4.515, 5.7, 12.598], [0.758, 0.849, 12.735], [1.892, 3.637, 11.528]]}, "structure_after_r2SCAN": {"cell_angstrom": [10.5, 10.5, 29.0], "elements": "Si Si O O Si O Si O Si Si O O O O O O Si O O Si O O Si O O O O O Si O O O O Si O O Si Si O O Si O Si Si O O Si Si O O O O O O Si O O O O O O O Si O O Si O Si Si O O Si O O O Hf Hf O Hf Hf O Hf Hf O O O O O O Hf O O O O O O O O O Hf Hf O O O Hf Hf O O O Hf O O O O Hf O Hf O O Hf Hf O Hf Hf Hf Hf O O O O O Hf O Hf O O O O O Hf O O O Hf O Ag O O O Ag Ag Ag Ag Ag Ag Ag", "tags": "101011110001111000100001101100000001100111100011101010011100011000010001112212221112122122111221222121121112122221211122121121211122221121211122111111111111", "positions_angstrom": [[1.421, 7.065, 16.758], [3.743, 7.962, 6.326], [7.314, 8.554, 12.288], [6.683, 7.696, 8.221], [10.078, 8.578, 14.894], [1.244, 7.774, 9.684], [5.95, 8.297, 11.481], [2.714, 5.613, 9.423], [7.82, 4.75, 7.379], [2.595, 2.684, 7.656], [5.491, 1.182, 6.492], [2.274, 10.183, 16.7], [4.148, 4.781, 15.154], [4.721, 7.96, 12.458], [5.772, 9.613, 10.501], [7.615, 5.301, 8.898], [2.109, 6.927, 8.636], [10.08, 1.79, 8.492], [6.166, 6.902, 10.603], [6.416, 6.373, 9.106], [4.412, 10.348, 8.454], [3.906, 3.559, 7.975], [4.159, 0.345, 6.918], [9.037, 0.101, 12.633], [6.637, 2.912, 11.817], [9.396, 4.462, 7.216], [4.211, 3.186, 12.732], [4.56, 1.412, 10.797], [6.806, 7.455, 6.609], [1.114, 6.364, 7.504], [6.284, 1.548, 8.989], [2.072, 2.208, 9.092], [2.573, 7.153, 5.474], [4.028, 4.717, 9.096], [5.128, 5.672, 8.443], [2.949, 7.074, 16.214], [10.455, 8.768, 9.555], [6.64, 1.864, 7.424], [7.368, 5.939, 6.354], [2.368, 3.267, 16.248], [1.687, 0.324, 15.37], [1.078, 7.995, 18.08], [8.85, 9.069, 12.285], [9.496, 8.738, 6.681], [3.752, 9.564, 6.026], [1.523, 3.654, 6.982], [5.1, 2.828, 11.424], [0.704, 1.389, 9.573], [4.592, 4.073, 10.457], [0.493, 5.216, 5.286], [1.718, 3.34, 13.853], [6.892, 3.44, 7.146], [10.282, 4.11, 15.537], [9.544, 8.254, 8.242], [1.056, 6.641, 5.912], [9.518, 8.638, 10.842], [0.678, 10.248, 9.498], [0.32, 2.026, 10.979], [3.296, 7.754, 7.89], [2.926, 1.389, 6.765], [8.011, 1.134, 7.026], [10.199, 3.845, 18.404], [1.014, 3.997, 19.417], [10.473, 7.84, 5.729], [5.292, 7.533, 5.994], [9.605, 1.288, 6.998], [10.063, 10.273, 6.616], [5.28, 0.433, 9.71], [0.107, 3.94, 6.278], [7.954, 8.522, 6.139], [10.096, 2.412, 5.89], [1.015, 3.151, 15.284], [2.863, 0.883, 14.431], [8.786, 8.721, 19.055], [1.839, 3.974, 22.054], [8.559, 0.473, 23.436], [6.284, 2.475, 17.24], [4.557, 7.479, 21.86], [3.312, 0.475, 23.445], [5.973, 2.225, 22.335], [8.289, 1.631, 19.829], [3.73, 2.761, 14.609], [8.012, 7.745, 17.305], [9.81, 3.977, 21.85], [5.513, 2.377, 20.184], [9.809, 0.476, 21.854], [4.608, 2.228, 23.812], [0.6, 9.252, 20.242], [4.558, 0.479, 21.858], [0.726, 5.725, 22.336], [0.626, 5.502, 20.154], [0.295, 7.32, 15.63], [0.058, 0.458, 18.322], [9.807, 7.476, 21.85], [1.838, 7.477, 22.055], [4.863, 3.781, 17.764], [9.856, 2.228, 23.81], [7.416, 9.226, 23.859], [7.416, 5.721, 23.864], [9.42, 0.003, 19.742], [5.973, 9.225, 22.338], [1.327, 5.554, 17.305], [5.96, 9.26, 20.281], [2.166, 2.226, 23.871], [8.828, 3.413, 19.926], [1.951, 10.066, 18.619], [5.381, 2.18, 15.51], [2.167, 9.226, 23.87], [5.82, 5.696, 20.275], [3.311, 7.475, 23.447], [7.088, 0.475, 22.044], [4.558, 3.983, 21.86], [1.838, 0.475, 22.057], [2.572, 3.922, 19.12], [0.725, 2.225, 22.339], [7.614, 3.896, 18.43], [10.324, 7.372, 19.553], [7.92, 6.14, 16.054], [9.857, 9.222, 23.81], [8.562, 7.472, 23.436], [4.553, 4.199, 19.725], [7.415, 2.223, 23.859], [4.864, 0.414, 19.634], [5.009, 7.558, 19.479], [0.724, 9.224, 22.338], [8.928, 4.58, 16.88], [7.088, 3.975, 22.045], [9.164, 6.353, 18.276], [7.95, 2.913, 16.096], [8.894, 9.05, 15.943], [7.085, 7.473, 22.052], [3.311, 3.975, 23.446], [9.857, 5.723, 23.807], [8.561, 3.973, 23.435], [0.591, 1.566, 15.55], [3.639, 9.024, 19.186], [4.608, 5.726, 23.822], [9.552, 8.133, 13.451], [2.165, 5.726, 23.866], [3.276, 5.034, 17.0], [3.042, 1.048, 19.221], [6.198, 7.725, 17.906], [4.61, 9.228, 23.816], [5.971, 5.723, 22.343], [0.754, 9.684, 14.65], [8.574, 2.019, 11.405], [0.476, 2.668, 20.26], [3.904, 6.031, 18.694], [5.976, 0.722, 18.018], [8.938, 0.858, 16.262], [6.058, 5.591, 15.273], [7.292, 2.818, 13.921], [3.897, 7.77, 14.416], [4.528, 5.663, 12.673], [0.774, 0.796, 12.768], [1.835, 3.652, 11.637]]}, "run_times": ["melt and quench of 2 cells with the learned potential PET-MAD, 64 runs (156 atoms): 2,082 to 5,046 s each on 4 vCPUs (AMD EPYC, Intel Xeon).", "r²SCAN relaxation, 124 runs (156 atoms): 103 to 966 s each on 16 vCPUs (AMD EPYC, Intel Xeon).", "HSE06 single point, 4 runs (156 atoms): 426 to 676 s each on 16 vCPUs (AMD EPYC, Intel Xeon)."]}